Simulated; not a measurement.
{"title": "BH₃(g) + H* → BH₂* + H₂(g), at a surface Si atom on H-covered Si(110)", "sort": "exchange with a surface group", "process": "epitaxy on Si from the vapour, or its doping, pretreatment or contamination", "equation": "BH₃(g) + H* → BH₂* + H₂(g)", "surface": "H-covered Si(110): unreconstructed. Each dangling bond bears H. The site is a surface Si atom. In the equation, * marks a group on the surface.", "molecules": ["borane"], "series": [{"series": "exchange with a surface group, as the reaction changes (crystal: Si; face: (110); cover of the other sites: H; at a surface Si atom)", "what_changes": "the reaction", "here": "BH₃(g) + H* → BH₂* + H₂(g)"}, {"series": "exchange with a surface group, as the face changes (reaction: BH₃(g) + H* → BH₂* + H₂(g); crystal: Si; cover of the other sites: H)", "what_changes": "the face", "here": "(110), at a surface Si atom"}, {"series": "exchange with a surface group, as the crystal changes (reaction: BH₃(g) + H* → BH₂* + H₂(g); face: (110); cover of the other sites: H)", "what_changes": "the crystal", "here": "Si, at a surface Si atom"}], "method": {"slab": "The slab has 5 atomic layers, and was built at the bulk's r²SCAN+rVV10 lattice constants. Its lowest layer is held, as is the underside's ending of H. The top's reconstruction and cover were chosen, and weren't tested against others. For this record DFT relaxed all but the 24 held atoms of the slab's 84 (Si₆₀H₂₄), in a periodic cell of 11.53 by 10.87 Å at 90° (1.25 nm²) that is 25 Å high.", "dft": "Plane-wave PAW DFT in our DFT code, with a cutoff of 510 eV (around which the plane waves fade out), a 2×2 mesh of k-points shifted from Γ by 0.5 and 0.5 of a step, Gaussian smearing of 0.02 eV and a dipole correction. Each gas is one molecule in a box, at the same cutoff. Structures were converged on r²SCAN+rVV10's own forces, to 0.03 eV/Å unless a doubt says otherwise, by our optimiser, in which a learned potential only chooses the next point. Each energy is then a single point with a search for lower electronic states, magnetic ones included. The values in HSE06-D3(BJ), rev-vdW-DF2, RPBE and ωB97M-V are such single points on r²SCAN+rVV10's structures, and not those methods' own minima or saddles. RPBE has no dispersion term, so can put a state that dispersion binds, as it does a large adsorbed molecule, far too high.", "search": "Paths were searched with the potential PET-MAD (PET-MAD-S 1.6, learned from r²SCAN without spin), with D3(BJ) added. From 1 choice of reacting atoms it relaxed 300 poses with the bonds half made, tried to climb from 19 of them to saddles, and drove the bonds from 78 other starts, and found 1 path. One of the lowest paths was then tried in DFT. A lower path, or another reaction altogether, may exist. Any barrier between the gas and the path's start wasn't searched for in DFT.", "clusters": "A value “on a cluster” is the slab's in ωB97M-V, plus the named method's less ωB97M-V's on H17BSi6, which is cut from each structure around the reacting atoms, with H on its 10 cut bonds. A gas is its own cluster. Those runs are our DFT code's, all-electron and scalar-relativistic, with the functionals in x2c-TZVPPall with added diffuse functions, and with no counterpoise correction. CCSD(T) is on restricted Hartree–Fock orbitals, with a frozen core and frozen natural orbitals, in x2c-TZVPPall, and MP2 adds the step to x2c-QZVPPall with diffuse functions, without extrapolating. Whatever the cluster leaves out, such as most of a molecule's binding by dispersion, stays the hybrid's.", "zero_point_terms": "They are harmonic, from the vibrations of 11 atoms at and around the reacting bonds, with all the others held. Each is for r²SCAN+rVV10's own states, and needn't suit a method whose value is between others.", "warnings": "The optimiser's points go through the program's interface for dynamics, which can warn of a trajectory's energy whenever the search jumps to an unrelated structure. A real change of electronic state at a given structure shows against its single point, and is then listed as a doubt."}, "known_errors": ["This sort of step hasn't been checked against measurements. Where 17 of our saddles' energies from the gas were set against experiments, mostly for small molecules on silicon and metals, r²SCAN+rVV10 was off by 0.38 eV on average (70% of their mean size), and too low in 16. On the same structures the error was 0.30 eV (55%) in rev-vdW-DF2, 0.28 eV (51%) in RPBE.", "In 94 random steps of this kind, a second search with two to four times the tries found a path more than 0.1 eV lower, or one with no barrier, in 6, where barriers averaged 1.0 eV. Six slower ones hadn't ended, and neither search can find a mechanism that wasn't among its routes.", "On our structures, mostly of non-metals, VASP's single points repeated 133 of r²SCAN+rVV10's barriers to 0.008 eV on average (1% of their mean size), and 159 reaction energies to 0.012 eV (1%). A finer k-mesh moved such values by under 0.01 eV on average (under 1%), and by 0.17 eV at most.", "Energies are electronic ones, extrapolated to no smearing, with no zero-point, thermal or entropy terms and no spin–orbit coupling. They hold for this slab and coverage, and the slab's size wasn't varied for this case."], "doubts": ["Some of these results are doubtful; see the notes after them."], "reacting_bonds": {"site_and_mechanism": "the two bonds swap partners", "bonds_to_form": ["B85–Si5", "H86–H83"], "bonds_to_break": ["B85–H86", "Si5–H83"]}, "outcome": "No saddle was found. The path rose to a shallow minimum 0.51 eV above its start. So as far as it was followed, the step needs only the rise to the products apart. The rest of the way to the gas wasn't calculated.", "values": [{"quantity": "rise with no saddle", "definition": "The energy of the products apart less that of the adsorbed complex. r²SCAN+rVV10 found no saddle on the way. The other methods didn't test for one.", "eV": {"r²SCAN+rVV10": 0.87, "CCSD(T) on a cluster": 0.73, "HSE06-D3(BJ)": 0.94, "rev-vdW-DF2": 0.78, "RPBE": 0.64, "ωB97M-V": 0.84}, "agreement": "The slab's 4 methods with dispersion span 0.16 eV, or 18% of r²SCAN+rVV10's value.", "zero_point_term_to_add_eV": {"r²SCAN+rVV10": -0.22}}, {"quantity": "adsorption energy", "definition": "The energy of the adsorbed complex less that of the reactants apart. It's negative where the gas binds, before it reacts. Only places near the reacting sites were searched.", "eV": {"r²SCAN+rVV10": -0.82, "CCSD(T) on a cluster": -0.56, "HSE06-D3(BJ)": -0.88, "rev-vdW-DF2": -0.78, "RPBE": -0.43, "ωB97M-V": -0.64}, "agreement": "The slab's 4 methods with dispersion agree on the sign, and span 0.24 eV, or 29% of r²SCAN+rVV10's value. RPBE, without dispersion, has the same sign as r²SCAN+rVV10.", "zero_point_term_to_add_eV": {"r²SCAN+rVV10": 0.13}}, {"quantity": "reaction energy", "definition": "The energy of the products apart less that of the reactants apart. It's negative where the step releases energy. The surface after was relaxed from this path's end, and may not be in its lowest form.", "eV": {"r²SCAN+rVV10": 0.05, "CCSD(T) on a cluster": 0.18, "HSE06-D3(BJ)": 0.07, "rev-vdW-DF2": 0.01, "RPBE": 0.21, "ωB97M-V": 0.2}, "agreement": "The slab's 4 methods with dispersion agree on the sign, and span 0.19 eV. RPBE, without dispersion, has the same sign as r²SCAN+rVV10.", "zero_point_term_to_add_eV": {"r²SCAN+rVV10": -0.09}}, {"quantity": "reaction energy before anything leaves", "definition": "The energy of the path's end less that of the reactants apart.", "eV": {"r²SCAN+rVV10": 0.02, "CCSD(T) on a cluster": 0.13, "HSE06-D3(BJ)": 0.01, "rev-vdW-DF2": -0.04, "RPBE": 0.23, "ωB97M-V": 0.15}, "agreement": "The slab's 4 methods with dispersion disagree on the sign, and span 0.19 eV.", "zero_point_term_to_add_eV": {"r²SCAN+rVV10": -0.05}}, {"quantity": "desorption energy of what leaves", "definition": "The energy of the products apart less that of the path's end. It includes the surface's relaxation afterwards, and no barrier to it was searched for.", "eV": {"r²SCAN+rVV10": 0.03, "CCSD(T) on a cluster": 0.05, "HSE06-D3(BJ)": 0.06, "rev-vdW-DF2": 0.05, "RPBE": -0.02, "ωB97M-V": 0.05}, "agreement": "The slab's 4 methods with dispersion agree on the sign, and span 0.03 eV.", "zero_point_term_to_add_eV": {"r²SCAN+rVV10": -0.05}}], "states": {"about": "All of these are r²SCAN+rVV10's, unless a key names another method. An atom's number is its place in the cell, and a bonded neighbour is any atom within about 1.3 times the sum of the covalent radii, which at a saddle can be a mere contact. Energies count from the surface before the step, with any arriving gas far away. Stiff vibrations are the harmonic ones above 1300 cm⁻¹, of the atoms around the reacting bonds alone. Bader's charges are left out where their basins were doubtful, and on a slab with covalent bonds between like atoms, where their signs can mislead. Löwdin's are on another scale, and are too positive by the electrons that their orbitals miss, as their mean shows. A slab's gap and edges are those of the whole thin slab at its k-points, surface states and underside included, so they aren't the material's own. Those points omit Γ, so they can overstate even the slab's gap, and serve only to compare states. Where a molecule has no bound empty level, its LUMO is a state of its box. The dipole is the whole cell's, and is positive where its positive end is on top.", "in_order": [{"state": "the surface before the step", "is": "a minimum", "lengths_Å": {"Si5–H83": 1.5}, "stiff_vibrations_per_cm": [2146, 2147, 2152], "bonded_neighbours_Å": {"Si5": "H83 1.50, Si2 2.34, Si3 2.34, Si17 2.35", "H83": "Si5 1.50"}, "loewdin_charges_e": {"Si5": 0.14, "H83": -0.05, "mean of all atoms": 0.04}, "gap_eV": {"r²SCAN+rVV10": 2.07, "HSE06-D3(BJ)": 2.5}, "band_edges_from_the_vacuum_eV": {"r²SCAN+rVV10": {"highest_filled": -5.29, "lowest_empty": -3.23}, "HSE06-D3(BJ)": {"highest_filled": -5.52, "lowest_empty": -3.02}}, "dipole_e_Å": 0.0}, {"state": "the arriving gas", "is": "a molecule of BH₃", "lengths_Å": {"B85–H86": 1.19}, "stiff_vibrations_per_cm": [2560, 2691, 2692], "bonded_neighbours_Å": {"B85": "H87 1.19, H88 1.19, H86 1.19", "H86": "B85 1.19"}, "loewdin_charges_e": {"B85": 0.02, "H86": 0.06, "mean of all atoms": 0.05}, "homo_lumo_gap_eV": {"r²SCAN+rVV10": 6.27, "HSE06-D3(BJ)": 7.17}}, {"state": "the adsorbed complex", "is": "a minimum off the path, the lowest that was found with the gas whole, which may lie at another site", "energy_eV": -0.82, "lengths_Å": {"B85–H86": 1.2, "B85–H84": 1.31, "B85–Si2": 2.25}, "stiff_vibrations_per_cm": [1564, 1922, 2154, 2158, 2454, 2532, 2608], "bonded_neighbours_Å": {"Si2": "H84 1.64, B85 2.25, Si4 2.34, Si5 2.34, Si14 2.38", "H84": "B85 1.31, Si2 1.64", "B85": "H87 1.20, H86 1.20, H88 1.21, H84 1.31, Si2 2.25", "H86": "B85 1.20"}, "loewdin_charges_e": {"Si2": 0.38, "H84": 0.1, "B85": -0.5, "H86": 0.08, "mean of all atoms": 0.04}, "gap_eV": {"r²SCAN+rVV10": 2.06, "HSE06-D3(BJ)": 2.49}, "dipole_e_Å": -0.22, "other_bonds_since_the_reactants": "Si2–B85 and H84–B85 formed"}, {"state": "the path's start", "is": "a minimum", "energy_eV": -0.49, "lengths_Å": {"B85–Si5": 2.06, "H86–H83": 0.94, "B85–H86": 1.3, "Si5–H83": 2.22}, "other_bonds_since_the_reactants": "H83–B85 formed"}, {"state": "the path's end", "is": "a minimum", "energy_eV": 0.02, "lengths_Å": {"B85–Si5": 1.96, "H86–H83": 0.74, "B85–H86": 4.19, "Si5–H83": 5.15}, "stiff_vibrations_per_cm": [2149, 2152, 2576, 2676, 4399], "bonded_neighbours_Å": {"Si5": "B85 1.96, Si3 2.33, Si17 2.35, Si2 2.39", "H83": "H86 0.74", "B85": "H87 1.19, H88 1.20, Si5 1.96", "H86": "H83 0.74"}, "loewdin_charges_e": {"Si5": 0.16, "H83": 0.03, "B85": -0.21, "H86": 0.04, "mean of all atoms": 0.04}, "gap_eV": {"r²SCAN+rVV10": 1.94, "HSE06-D3(BJ)": 2.39}, "dipole_e_Å": -0.06}, {"state": "the surface after the step", "is": "a minimum", "lengths_Å": {"B85–Si5": 1.96}, "stiff_vibrations_per_cm": [2150, 2152, 2573, 2675], "bonded_neighbours_Å": {"Si5": "B85 1.96, Si3 2.33, Si17 2.35, Si2 2.38", "B85": "H87 1.19, H88 1.20, Si5 1.96"}, "loewdin_charges_e": {"Si5": 0.16, "B85": -0.2, "mean of all atoms": 0.04}, "gap_eV": {"r²SCAN+rVV10": 1.93, "HSE06-D3(BJ)": 2.38}, "band_edges_from_the_vacuum_eV": {"r²SCAN+rVV10": {"highest_filled": -5.37, "lowest_empty": -3.44}, "HSE06-D3(BJ)": {"highest_filled": -5.59, "lowest_empty": -3.21}}, "dipole_e_Å": -0.06}, {"state": "the leaving gas", "is": "a molecule of H₂", "lengths_Å": {"H86–H83": 0.74}, "stiff_vibrations_per_cm": [4430], "bonded_neighbours_Å": {"H83": "H86 0.74", "H86": "H83 0.74"}, "loewdin_charges_e": {"H83": 0.04, "H86": 0.04, "mean of all atoms": 0.04}, "homo_lumo_gap_eV": {"r²SCAN+rVV10": 10.91, "HSE06-D3(BJ)": 11.48}}]}, "structures": {"about": "Positions in Å of the reacting groups and the atoms that hold them, with the vacuum along +z. The slab is periodic in its plane, so two bonded atoms may be printed a cell apart. The minima and saddles are r²SCAN+rVV10's.", "the path's start": "Si2 3.84 1.34 14.86; Si3 7.68 1.35 14.86; Si5 5.76 2.69 14.94; Si17 5.76 4.07 13.02; H83 6.49 4.24 16.36; B85 5.58 3.47 16.84; H86 6.33 4.44 17.26; H87 4.51 3.98 16.97; H88 5.98 2.61 17.56", "the path's end": "Si2 3.86 1.37 14.89; Si3 7.70 1.33 14.86; Si5 5.83 2.72 14.90; Si17 5.75 4.09 12.99; H83 5.45 6.67 18.17; B85 5.26 3.24 16.70; H86 6.08 6.97 18.41; H87 4.45 4.08 16.91; H88 5.62 2.54 17.60"}, "notes_on_the_results": {"doubts": ["The path's start is a minimum at -0.49 eV in r²SCAN+rVV10, in which Si5–H83 parted already. No saddle was located for that, and the path covers only the way on from there."]}, "run_times": ["relaxations with the learned potential PET-MAD and D3(BJ) (84 atoms): 15 s on 8 vCPUs (Intel Xeon).", "search for the step's paths with the learned potential PET-MAD and D3(BJ), 2 runs (88 atoms): 2,713 to 7,340 s each on 16 vCPUs (AMD EPYC, Intel Xeon).", "search for the lowest product with the learned potential PET-MAD and D3(BJ) (88 atoms): 212 s on 16 vCPUs (Intel Xeon).", "r²SCAN+rVV10 relaxation in our DFT code, with the learned potential PET-MAD choosing the steps, 4 runs (84 to 88 atoms): 29 to 64 s each on 16 vCPUs (AMD EPYC).", "r²SCAN+rVV10 single point in our DFT code, with a search for lower electronic states, 6 runs (84 to 88 atoms): 43 to 82 s each on 16 vCPUs (AMD EPYC).", "r²SCAN+rVV10 relaxation of a molecule in our DFT code, with the learned potential PET-MAD choosing the steps, 3 runs (2 to 4 atoms): 16 to 20 s each on 8 vCPUs (AMD EPYC).", "r²SCAN+rVV10 single point of a molecule in our DFT code, with a search for lower electronic states, 3 runs (2 to 4 atoms): 14 to 20 s each on 8 vCPUs (AMD EPYC).", "rev-vdW-DF2 single point of a molecule in our DFT code, with a search for lower electronic states, 3 runs (2 to 4 atoms): 9 to 15 s each on 8 vCPUs (AMD EPYC).", "RPBE single point of a molecule in our DFT code, with a search for lower electronic states, 3 runs (2 to 4 atoms): 6 to 10 s each on 8 vCPUs (AMD EPYC).", "HSE06-D3(BJ) single point of a molecule in our DFT code, with a search for lower electronic states, 3 runs (2 to 4 atoms): 12 to 14 s each on 8 vCPUs (AMD EPYC).", "ωB97M-V single point of a molecule in our DFT code, with a search for lower electronic states, 3 runs (2 to 4 atoms): 25 to 40 s each on 8 vCPUs (AMD EPYC).", "rev-vdW-DF2 single point in our DFT code, with a search for lower electronic states, 2 runs (84 to 86 atoms): 37 to 53 s each on 16 vCPUs (AMD EPYC).", "RPBE single point in our DFT code, with a search for lower electronic states, 2 runs (84 to 86 atoms): 26 to 35 s each on 16 vCPUs (AMD EPYC).", "HSE06-D3(BJ) single point in our DFT code, with a search for lower electronic states, 2 runs (84 to 86 atoms): 14 s each on one H200.", "ωB97M-V single point in our DFT code, with a search for lower electronic states, 2 runs (84 to 86 atoms): 33 to 39 s each on one H200.", "r²SCAN+rVV10 force constants by finite differences in our DFT code, 5 runs (84 to 88 atoms): 274 to 614 s each on 16 vCPUs (AMD EPYC).", "r²SCAN+rVV10 force constants by finite differences in our DFT code, 3 runs (2 to 4 atoms): 28 to 39 s each on 8 vCPUs (AMD EPYC).", "r²SCAN+rVV10 search for saddles and their ends in our DFT code, with the learned potential PET-MAD choosing the steps (88 atoms): 1,319 s on 16 vCPUs (AMD EPYC).", "rev-vdW-DF2 single points on 3 structures in our DFT code, with a search for lower electronic states (88 atoms): 131 s on 16 vCPUs (AMD EPYC).", "RPBE single points on 3 structures in our DFT code, with a search for lower electronic states (88 atoms): 106 s on 16 vCPUs (AMD EPYC).", "HSE06-D3(BJ) single points on 3 structures in our DFT code, with a search for lower electronic states (88 atoms): 48 s on one H100.", "ωB97M-V single points on 3 structures in our DFT code, with a search for lower electronic states (88 atoms): 119 s on one H100.", "single points of a molecule or a capped cluster in HSE06-D3(BJ), ωB97M-V, r²SCAN+rVV10, in a triple-zeta basis, in our DFT code, 6 runs (2 to 24 atoms): 3 to 34 s each on 8 vCPUs (AMD EPYC, Intel Xeon).", "CCSD(T) of a molecule or a capped cluster in a triple-zeta basis, with MP2 in a quadruple-zeta one, in our DFT code, 4 runs (20 to 24 atoms): 44 to 200 s each on 16 vCPUs (AMD EPYC).", "CCSD(T) of a molecule or a capped cluster in a triple-zeta basis, with MP2 in a quadruple-zeta one, in our DFT code, 2 runs (2 to 4 atoms): 4 to 5 s each on 8 vCPUs (AMD EPYC)."]}